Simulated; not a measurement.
{"formula": "Cs2Co3F8", "space_group": "C2/m", "property": "electric field gradients and quadrupole couplings", "method": {"name": "r²SCAN+U (U = 2.3 eV on Co)", "program": "dft", "known_error": "In our tests on 74 crystals, none a known magnet or with a U, 83 quadrupole couplings lay typically 10% from the measured ones, but small ones can be far off, and in four salts with nearly degenerate d orbitals Fe's Mössbauer splittings were mostly 1.6 to 3 times too large."}, "notes": ["The gradients are for atoms at rest. Vzz is the tensor's principal value of largest size. A coupling is the size of eQVzz/h, for the isotope's tabulated quadrupole moment Q (Stone, IAEA, INDC(NDS)-0833, 2021). A site's number counts its element's sites in the structure's order.", "The gradients are those of the magnetic state, whose order, uneven filling of the orbitals or slight distortion can give a site a gradient or an asymmetry that the structure's symmetry forbids. Where it makes a site's atoms differ, the largest is given. An NQR line leaves out the hyperfine field of that order, which would split it.", "The remaining notes are on the crystal's structure and ground state.", "In our tests on five chlorides and bromides, the gap in r²SCAN with a U was up to 1.5 eV too narrow. We have tested no fluoride, whose gap may be several eV too narrow.", "r²SCAN+U can choose the wrong magnetic order, or give one to a crystal that really has none."], "caution": "Some of these results are doubtful; see the notes after them.", "structure": {"cell": {"a": 13.778, "b": 6.407, "c": 5.502, "beta": 107.98}, "sites": [["Cs", "4i", 0.2757, 0, 0.8171], ["Co", "2a", 0, 0, 0], ["Co", "4h", 0, 0.254, 0.5], ["F", "4i", 0.0812, 0, 0.4], ["F", "4i", 0.4074, 0, 0.5128], ["F", "8j", 0.0786, 0.2179, 0.8746]], "relaxed_in": "r²SCAN+U (U = 2.3 eV on Co)", "starting_structure": "a calculated one from the Alexandria database"}, "values": {"sites": {"Cs": {"Vzz_1e21_V_per_m2": -16.1, "asymmetry": 0.39, "isotope": "133Cs", "quadrupole_coupling_size_MHz": 1.33, "highest_NQR_line_MHz": 0.281}, "Co1": {"Vzz_1e21_V_per_m2": -9.23, "asymmetry": 0.59, "Vzz_axis": "at 64° to its shortest bond (to F)", "isotope": "59Co", "quadrupole_coupling_size_MHz": 93.7, "highest_NQR_line_MHz": 19.4}, "Co2": {"Vzz_1e21_V_per_m2": 8.13, "asymmetry": 0.95, "Vzz_axis": "at 61° to its shortest bond (to F)", "isotope": "59Co", "quadrupole_coupling_size_MHz": 82.6, "highest_NQR_line_MHz": 16.0}, "F1": {"Vzz_1e21_V_per_m2": -3.23, "asymmetry": 0.06}, "F2": {"Vzz_1e21_V_per_m2": -5.47, "asymmetry": 0.9}, "F3": {"Vzz_1e21_V_per_m2": -5.64, "asymmetry": 0.82}}}, "ground_state": {"method": "r²SCAN+U", "program": "dft", "energy_above_hull_meV_per_atom": 44, "magnetic_order": "ferromagnetic", "kind_of_order_is_decided_in_this_method": false}, "notes_on_the_results": {"notes": ["By Löwdin's projections, Co1's d orbitals hold 7.19 electrons, and dxy + dx²−y² − (dxz + dyz)/2 − dz² is −0.34, with z along the axis of Vzz; Co2's d orbitals hold 7.18 electrons, and dxy + dx²−y² − (dxz + dyz)/2 − dz² is +0.22, with z along the axis of Vzz. These counts move charge from anions to cations, so they compare only between sites with like neighbours, and to about 0.03 electron. A positive imbalance makes Vzz more positive, but uneven p orbitals, which aren't counted, often outweigh it.", "Where the asymmetry is near 1, Vzz's sign and axis say little.", "The remaining notes are on the crystal's structure and ground state.", "The magnetic order is undecided, since the lowest states are too close to rank with confidence.", "The electrons with a U may settle in several states, and this is the lowest that a search found in this cell."]}, "run_times": {"this_property": ["r²SCAN+U single point with electric field gradients (13 atoms, 216 k-points, spin-polarised): 53 s on 16 vCPUs (Intel Xeon).", "r²SCAN+U single point (13 atoms, 216 k-points, spin-polarised): 50 s on 16 vCPUs (Intel Xeon).", "Together these used 27 vCPU-minutes."]}}